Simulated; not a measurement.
{"formula": "RbLiS", "space_group": "P4/nmm", "property": "lattice thermal conductivity", "of": {"temperature_K": 300}, "method": {"name": "the phonons' Boltzmann equation with three-phonon, four-phonon and isotope scattering, and wave-like tunnelling between branches, on forces from r²SCAN", "program": "The DFT code, phono3py 4.13 and FourPhonon 1.3, with our own scripts for the force constants", "known_error": "In our test of r²SCAN near 300 K on 7 crystals with such strongly damped phonons, it was typically a factor of 1.4 from the measured value, and mostly too low."}, "notes": ["The conductivity is a mean over directions, for the perfect lattice as it is at 0 K, whether or not that survives to this temperature.", "The force constants were fitted to the forces in 108 randomly displaced supercells, with Born charges found by perturbation theory with r²SCAN.", "The strongest bonds set the cubic forces' share, which says little of a loosely held atom.", "The carriers' medians are weighted by the heat that each mode carries, and that of the free path needn't be the product of the other two. These medians follow whichever modes still carry the heat, so more scattering can raise them.", "Branches are counted from the lowest at each wavevector.", "The phonons' mesh has 2,025 wavevectors, and a listed mode's share of the heat is that of all its equivalent wavevectors together. The modes nearest Γ also stand for the longer waves that the mesh misses, so their shares, and those of the lowest frequencies, depend on the mesh.", "Tunnelling between branches is in the conductivity, and is left out of the shares of the heat and of the medians.", "Wavevectors q are in the reciprocal axes of the conventional cell.", "The remaining notes are on the crystal's structure and ground state.", "The gap in r²SCAN is typically 20 to 30% too narrow, by our tests."], "caution": "Some of these results are doubtful; see the notes after them.", "structure": {"origin_choice": 2, "cell": {"a": 4.41, "c": 7.266}, "sites": [["Rb", "2c", 0.25, 0.25, 0.3407], ["Li", "2a", 0.75, 0.25, 0], ["S", "2c", 0.25, 0.25, 0.8247]], "relaxed_in": "r²SCAN", "starting_structure": "a measured one from the Crystallography Open Database"}, "values": {"conductivity_W_per_m_K": 2.5, "conductivity_by_axis_W_per_m_K": {"a": 2.9, "b": 2.9, "c": 1.6}, "isotopically_pure_conductivity_W_per_m_K": 2.5, "conductivity_in_100_nm_grains_W_per_m_K": 1.7, "conductivity_by_axis_within_one_100_nm_grain_W_per_m_K": {"a": 2.0, "b": 2.0, "c": 1.1}, "frequency_below_which_heat_is_carried_in_100_nm_grains_cm-1": {"50%": 48, "90%": 181}, "percent_of_heat_by_the_lowest_three_branches_in_100_nm_grains": 73, "lattice_thermal_diffusivity_mm2_per_s": 1.5, "isochoric_heat_capacity_MJ_per_m3_K": 1.61, "heat_carriers": {"median_free_path_nm": 41, "median_speed_km_per_s": 2.2, "median_lifetime_ps": 16, "percent_of_heat_capacity_that_carries_half_the_heat": 0.98}, "frequency_below_which_heat_is_carried_cm-1": {"50%": 40, "90%": 158}, "percent_of_heat_by_frequency_cm-1": {"0 to 20": 14, "20 to 40": 36, "40 to 60": 26, "60 to 80": 8, "80 to 100": 4, "100 to 120": 0, "120 to 140": 0, "140 to 160": 2, "160 to 180": 3, "180 to 200": 2, "over 200": 5}, "percent_of_heat_by_branch": {"1": 29, "2": 25, "3": 27, "4": 2, "5": 3, "6": 2, "7 to 18": 12}, "modes_that_carry_the_most_heat": [{"branch": 3, "at": "q = (1/15, 0, 0)", "equivalent_wavevectors": 4, "frequency_cm-1": 21, "speed_km_per_s": 4.1, "lifetime_ps": 56, "percent_of_heat": 4.3}, {"branch": 3, "at": "q = (1/15, 0, 1/9)", "equivalent_wavevectors": 8, "frequency_cm-1": 28, "speed_km_per_s": 3.9, "lifetime_ps": 28, "percent_of_heat": 3.2}, {"branch": 3, "at": "q = (1/15, 1/15, 1/9)", "equivalent_wavevectors": 8, "frequency_cm-1": 36, "speed_km_per_s": 4.0, "lifetime_ps": 26, "percent_of_heat": 3.0}, {"branch": 1, "at": "q = (1/15, 0, 1/9)", "equivalent_wavevectors": 8, "frequency_cm-1": 15, "speed_km_per_s": 2.1, "lifetime_ps": 73, "percent_of_heat": 2.5}, {"branch": 3, "at": "q = (1/15, 1/15, 0)", "equivalent_wavevectors": 4, "frequency_cm-1": 32, "speed_km_per_s": 4.3, "lifetime_ps": 30, "percent_of_heat": 2.1}, {"branch": 1, "at": "q = (1/15, 0, 0)", "equivalent_wavevectors": 4, "frequency_cm-1": 11, "speed_km_per_s": 2.2, "lifetime_ps": 97, "percent_of_heat": 2.1}, {"branch": 3, "at": "q = (0, 0, 1/9)", "equivalent_wavevectors": 2, "frequency_cm-1": 18, "speed_km_per_s": 3.5, "lifetime_ps": 66, "percent_of_heat": 1.9}, {"branch": 3, "at": "q = (2/15, 1/15, 1/9)", "equivalent_wavevectors": 16, "frequency_cm-1": 51, "speed_km_per_s": 3.7, "lifetime_ps": 11, "percent_of_heat": 1.7}], "heat_capacity_weighted_anharmonic_linewidth_percent_of_frequency": 4.5, "cubic_forces_at_classical_thermal_displacements_percent_of_harmonic": 21, "four_phonon_percent_of_heat_carrying_phonons_scattering": 9, "tunnelling_percent_of_conductivity": 5}, "ground_state": {"method": "r²SCAN", "program": "dft", "energy_above_hull_meV_per_atom": 0, "magnetic_order": "none"}, "notes_on_the_results": {"notes": ["The conductivity would be 10% higher without four-phonon scattering, and 1% lower in the relaxation-time approximation.", "Our own correction for the longest sound waves, which phono3py's mesh samples poorly, gives 10% of the conductivity.", "The grains' walls are taken to scatter every phonon. The conductivity in grains includes 0.11 W/(m K) of tunnelling, which was calculated again with the walls' scattering added to the modes' widths. The values by axis within one grain include tunnelling.", "Tunnelling isn't calculated again for the mean values without four-phonon scattering and with one isotope of each element, but is held at 0.11 W/(m K).", "By the fitted force constants, the lowest optical mode at Γ is 74 cm⁻¹, moving the atoms mostly perpendicular to c, with 96% of its kinetic energy on Rb; and the lowest mode of the waves that double the cell, at Z, is 36 cm⁻¹, moving the atoms mostly perpendicular to c, with 64% of its kinetic energy on Rb and 30% on S. Under 40 cm⁻¹ the fit can be off by tens of cm⁻¹, and can hide a weak instability. A mode can be low because its atoms are heavy, so these shares needn't show which atom is held most loosely.", "At 300 K its phonons are strongly damped. Heat then also shifts their frequencies, which is left out, and can change the value by a third or more.", "A separate calculation of its harmonic spectrum, by frozen waves, found no imaginary mode at its own wavevectors.", "The remaining notes are on the crystal's structure and ground state.", "Learned potentials relaxed some other structures of this formula and put them higher, and DFT didn't calculate them, so one may still be lower."]}, "run_times": {"this_property": ["Drawing of randomly displaced supercells: 1 s on 4 vCPUs (Intel Xeon).", "r²SCAN single point, 108 runs: from 8 s (18 atoms, 12 k-points) to 24 s (30 atoms, 12 k-points) on 4 vCPUs (AMD EPYC), summing to 25 min.", "r²SCAN single point, 4 runs (30 atoms): from 8 s (16 k-points) to 12 s (3×3×3 k-mesh) on 16 vCPUs (AMD EPYC), summing to 38 s.", "r²SCAN DFPT permittivity and Born charges with their ground state (6 atoms, 64 k-points, further k-points of its own for the field's response): 15 s on 4 vCPUs (AMD EPYC).", "phono3py and FourPhonon, phonon Boltzmann transport with three-phonon scattering and randomly sampled four-phonon processes, after a fit of force constants to given forces (6 atoms, 2,025 three-phonon q-points): 3.7 min on 16 vCPUs (Intel Xeon).", "Together these used 2.8 vCPU-hours."]}}